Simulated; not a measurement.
{"formula": "ScCoNiB2", "space_group": "I-4m2", "property": "plasma frequency and Fermi velocity", "method": {"name": "r²SCAN", "program": "The DFT code and BoltzTraP2 26.3.1", "known_error": "In our tests on 28 metals, its plasma frequencies missed the measured ones by 13% in the median and were mostly too high, most of all in the magnets Fe and FeSn, at 1.7 and 2.6 times the measured."}, "notes": ["BoltzTraP2 interpolated the bands from 338 irreducible k-points. The sums over the Fermi surface are at 300 K, without spin–orbit coupling. The plasma frequency is Drude's, unscreened. All electrons are taken to have one mean free path λ, which isn't calculated. Correlations that make electrons heavier are left out."], "values": {"plasma_frequency_eV": 5.32, "rms_fermi_velocity_1e5_m_per_s": 5.52, "resistivity_times_mean_free_path_1e-16_ohm_m2": 10.0, "lowest_plasma_frequency_eV": 4.6, "highest_plasma_frequency_eV": 6.53, "resistivity_times_mean_free_path_along_best_axis_1e-16_ohm_m2": 6.88, "resistivity_times_mean_free_path_along_worst_axis_1e-16_ohm_m2": 13.0}, "structure": {"cell": {"a": 3.432, "c": 8.522}, "sites": [["Sc", "2a", 0, 0, 0], ["Co", "2c", 0, 0.5, 0.25], ["Ni", "2d", 0, 0.5, 0.75], ["B", "4e", 0, 0, 0.3865]], "relaxed_in": "r²SCAN", "starting_structure": "a calculated one from the Alexandria database"}, "ground_state": {"method": "r²SCAN", "program": "dft", "energy_above_hull_meV_per_atom": 0, "magnetic_order": "none"}, "notes_on_the_results": {"notes": ["The plasma frequency is 4.60 eV in the ab plane and 6.53 along c, with a root mean square of 5.32. On their own k-mesh, these sums have 0.36 states per eV and atom at the Fermi level.", "The resistivity times λ is 13.0 × 10⁻¹⁶ Ω m² in the ab plane and 6.88 along c, with a harmonic mean of 10.0."]}, "run_times": {"this_property": ["r²SCAN single point with band energies, 3 runs (5 atoms, 864 k-points): from 11 s (bands at 153 k-points) to 17 s (bands at 320 k-points) on 4 vCPUs (AMD EPYC), summing to 40 s.", "BoltzTraP2, band interpolation and Boltzmann transport, 2 runs (5 atoms, 5 bands): 7 s (338 irreducible k-points) and 8 s (153 irreducible k-points) on 4 vCPUs (AMD EPYC).", "Together these used 3.7 vCPU-minutes."]}}